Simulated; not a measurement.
{"title": "A matched pair for the selective deposition of W: W(CO)₆, with no inhibitor, on W(110) and on Si₃N₄", "precursor": "W(CO)₆ [hexacarbonyltungsten]", "co-reactant": "H₂ [hydrogen]", "series": ["Selective deposition: each precursor, with no inhibitor, on two surfaces. The first is bare W(110), and the second is amorphous Si₃N₄ with 4.3 NH₂ and 4.3 NH per nm²"], "method": "Plane-wave PAW DFT, on periodic slabs. Learned potentials quenched any glass and proposed the poses and paths, and r²SCAN+rVV10 refined the lowest, so it gives the structures, bond lengths and charges. The other functionals' energies are single points on those structures, with hybrids only where the slab has a gap. A lower pose or path may exist, and only a few sorts of first reaction were searched.", "known_errors": "Such calculations failed our test of whether they predict a measured selectivity. A kinetic rule, which we fixed beforehand, turned their energies into a call of growth on one surface, on the other, or with no selectivity. It was right for 22 of 50 published cases (44%), where always saying “no selectivity” is right for 25. Of the 25 selective cases it got 6 and had 3 backwards, and it called 9 of the other 25 selective. Where all the functionals agreed it was right for 19 of 38. On 24 further cases it got 11, as does that same guess. This tests the slabs, the energies and that rule together, and says nothing of any one energy's accuracy. The simpler comparisons of rates that are given here weren't tested themselves, and neither they nor the methods' agreement should be read as a forecast of whether or where a film grows. Each surface is one small, ideal patch, which is taken to stay as it is. A rate is that of the most reactive site that was found, however scarce, so a face with few such sites can seem as reactive as one with many. Steps, grain boundaries, dirt, later reactions, the precursor's decomposition in the gas and the growth of nuclei are left out, so a ratio of first steps' rates isn't a film's selectivity. This method's transition states missed our check against measurements: r²SCAN+rVV10 put 18 of 19, mostly of small molecules on silicon and metals, lower against the gas than experiments do, and was off by 0.38 eV on average (76% of their mean size, or 3.7 decades in a rate at 250 °C), and rev-vdW-DF2 by 0.30 eV (59%). A second check judged r²SCAN+rVV10's mean errors by pass marks that we fixed beforehand. Its measurements are mostly of small molecules, and its desorptions mostly of weakly bound ones, near 200 K. The 55 free-energy barriers to desorption from metals were 22% off, mostly too high, which passes, but is no better than guessing one value for all (rev-vdW-DF2 was 30% off, mostly too low, and misses). Without Au and Ag r²SCAN+rVV10's error is 32%, which would miss. The 31 on bare oxides and graphite were 18% off, which passes (rev-vdW-DF2 was 29% off, and misses). The 20 prefactors of desorption were 1.5 decades off, mostly too high, which only just passes, but is no better than guessing one value for all. The 16 free-energy barriers to a first reaction on metals were 26% off, mostly too low, which misses (rev-vdW-DF2 was 26% off, mostly too low, and misses). The 14 free-energy barriers to a layer's decomposition on metals were 51% off, mostly too high, which misses, and is no better than guessing one value for all (rev-vdW-DF2 was 50% off, and misses). The worst was four times too high, in a perfect layer that left its fragments no free site, and 3 more layers gave no value. The 10 chances that a precursor reacts at a collision were 4.2 decades off, too high in 8, which misses, and is no better than guessing one value for all (rev-vdW-DF2 was 4.0 decades off, too high in 8, and misses). About half of those references are our estimates from the dose that saturates a face, whereas the calculation is for its best site. The 12 chances that H₂ or CH₄ reacts at a collision with a metal were 1.6 decades off, too high in 12, which passes (rev-vdW-DF2 was 1.0 decades off, too high in 10, and passes). The 43 full layers' densities were 27% off, which misses. On metals the outcome was right for 42 of 43 molecules that react on heating, and 18 of 27 that leave whole, which misses. Another 5 of its slowest cases hadn't ended. No rate was checked for a precursor of Mo, Ru or Hf, on a native oxide, or for any precursor on a layer. The Si₃N₄ slab isn't in its lowest form. The values here count from the slab as it was prepared, unless they say otherwise.", "definitions": "Energies are electronic ones, in eV, with no zero-point term. A binding energy, a top and a reaction energy count from the surface and the molecule apart, and are negative where they lie lower. A reaction's top is its highest saddle, or what stands in for one, and its products may lie higher still. Its barrier is that top above the whole molecule's bound state, as it's given. No barrier was searched between that state and the gas or a path's start, so the desorption barrier is taken as the binding's size. A reaction's values are those of the site where its path was followed, and its product may lie lower at another. A table of the fastest reaction's rates takes each method's own fastest at each temperature. A star marks what is bound to the surface, and ·H a molecule or ligand that has taken up a hydrogen.", "rates": {"about": "Rates are by transition-state theory, from each named method's energies on r²SCAN+rVV10's structures, with a value for each temperature. The spread is the range of the methods' logarithms. rev-vdW-DF2 and optB88-vdW are close kin, so their agreement shows little. Gases are ideal, with their translation, rigid rotation, symmetry number and spin. Calculated vibrations are r²SCAN+rVV10's harmonic ones, of the whole molecule and of the surface's light atoms that it engages. A small imaginary one counts as real, and any under 50 cm⁻¹ is raised to that. Estimated vibrations come from a rule of ours, which turns a gas's rigid motions into soft vibrations and is fitted to calculated ones, so their prefactors are only typical ones. On 919 calculated states, most of them outside that fit, it misses the free energy's thermal part by 12% on average (about 13-fold in a rate at 280 °C), and by far more with bulky ligands, so it's shifted to match a like calculated state where there is one. Every site is taken to cover 0.2 nm², to match the calculated one, to ignore its neighbours and to trap each molecule that strikes it while it's empty. Desorption follows from that by detailed balance. “At once” marks a constant over kT/h, about 10¹³ s⁻¹, where this theory fails and no spread is given. A reaction's rate is how fast an unreacted site is converted for good, if that were its only reaction. A product can fall back until its by-product leaves, or until a further step uses it up, which is assumed to take a second. Only the time that a site spends unreacted is counted, so a rate can exceed that step's. An H atom that splits off an arriving molecule on a metal is assumed not to return. The rate includes the wait for a molecule, so it can't exceed the collisions, and methods that all reach that limit may still differ on the barrier. Tunnelling, other conformers and a weakly bound molecule's free gliding are left out, so the spread isn't the whole error. These are single steps on an ideal face, and not rates of growth.", "celsius": [150, 250, 350], "pressures_Pa": {"precursor": 10, "co-reactant": 100}}, "surfaces": {"W(110)": {"is": "bare W(110)", "work_function_eV": {"r²SCAN+rVV10": 4.99}}, "Si₃N₄": {"is": "amorphous Si₃N₄ with 4.3 NH₂ and 4.3 NH per nm²", "note": "This is one patch of 1.2 nm² of one glass, whose sites differ from each other and from other patches'. Its top has tetrahedra that share an edge, which may be unusually reactive.", "slab's_band_edges_from_the_vacuum_eV": {"r²SCAN+rVV10": {"highest_filled": -4.53, "lowest_empty": -0.76}, "HSE06-D3(BJ)": {"highest_filled": -5.15, "lowest_empty": -0.75}}}}, "precursor_on_the_clean_surfaces": {"W(110)": {"cell": "1.13 nm², 64 atoms before the gas, 3×3 k-points and 540 eV", "doubts": ["Some of these results are doubtful; see the notes after them."], "whole_molecule": {"held_by": "9 bonds between its C and the face's W, 4 bonds between its W and the face's W and 5 bonds between its O and the face's W", "shortest_distances_Å": {"its C to the face's W": 2.02, "its W to the face's W": 2.71, "its O to the face's W": 2.1}, "its_most_stretched_bond": "W–C, by 26%", "bader_charge_of_the_bound_molecule_e": -3.45, "binding_energy_eV": {"r²SCAN+rVV10": -5.54, "rev-vdW-DF2": -4.77, "optB88-vdW": -4.42, "spread": "1.12 eV (20%)"}, "vibrations": "calculated", "desorption": {"log10_prefactor_per_second_at_250_C": 19.9, "log10_rate_constant_per_second": {"r²SCAN+rVV10": [-46.7, -33.9, -25.3], "rev-vdW-DF2": [-37.5, -26.5, -19.1], "optB88-vdW": [-33.3, -23.1, -16.2], "spread": [13.4, 10.8, 9.1]}}}, "fastest_reaction_by_r²SCAN+rVV10_at_250_C": {"equation": "W(CO)₆ → W(CO)₅* + CO*", "doubts": ["Some of these results are doubtful; see the notes after them."], "sort": "scission of its W–CO bond", "lengths_at_its_top_Å": {"W–C, parting": 2.61}, "bader_charge_of_the_gas's_atoms_at_its_end_e": -3.91, "barrier_eV": {"r²SCAN+rVV10": 0.11, "rev-vdW-DF2": 0.16, "optB88-vdW": 0.18, "spread": "0.07 eV (64%)"}, "top_eV": {"r²SCAN+rVV10": -5.43, "rev-vdW-DF2": -4.61, "optB88-vdW": -4.24, "spread": "1.19 eV (22%)"}, "reaction_energy_eV": {"r²SCAN+rVV10": -6.15, "rev-vdW-DF2": -5.34, "optB88-vdW": -4.89, "spread": "1.26 eV (20%)"}, "vibrations": "calculated", "log10_prefactor_per_second_at_250_C": 12.1, "notes_on_the_results": {"doubts": ["Another proposed path, which might be lower, came to nothing in DFT.", "Its reaction energy is that of a lower form of the product, to which no way was calculated."]}}, "log10_rate_of_the_fastest_reaction_per_site_per_second": {"r²SCAN+rVV10": [4.1, 4.1, 4.0], "rev-vdW-DF2": [4.1, 4.1, 3.9], "optB88-vdW": [4.1, 4.0, 3.6], "spread": [0.0, 0.1, 0.4]}, "notes_on_the_results": {"doubts": ["The bound molecule has a bond far longer than in the gas (W–C, by 26%), so it's only loosely called whole."]}}, "Si₃N₄": {"cell": "1.16 nm², 105 atoms before the gas, 1×1 k-points and 540 eV", "whole_molecule": {"held_by": "no bond or hydrogen bond, going by distances", "shortest_distances_Å": {"its O to the face's H": 2.4}, "bader_charge_of_the_bound_molecule_e": -0.04, "binding_energy_eV": {"r²SCAN+rVV10": -0.58, "rev-vdW-DF2": -0.46, "optB88-vdW": -0.68, "HSE06-D3(BJ)": -0.72, "ωB97M-V": -0.63, "spread": "0.26 eV (45%)"}, "vibrations": "calculated", "desorption": {"log10_prefactor_per_second_at_250_C": 16.9, "log10_rate_constant_per_second": {"r²SCAN+rVV10": [11.3, 12.4, 13.1], "rev-vdW-DF2": [12.6, "at once", "at once"], "optB88-vdW": [10.0, 11.4, 12.2], "HSE06-D3(BJ)": [9.6, 11.0, 11.9], "ωB97M-V": [10.6, 11.9, 12.6], "spread": [3.0, null, null]}}}, "fastest_reaction_by_r²SCAN+rVV10_at_250_C": {"equation": "W(CO)₆ → W(CO)₅* + CO", "sort": "loss of its CO to the gas", "lengths_at_its_top_Å": {"W–C, parting": 2.59, "W–N, forming": 2.79}, "barrier_eV": {"r²SCAN+rVV10": 1.28, "rev-vdW-DF2": 1.27, "optB88-vdW": 1.25, "HSE06-D3(BJ)": 1.36, "ωB97M-V": 1.39, "spread": "0.14 eV (11%)"}, "top_eV": {"r²SCAN+rVV10": 0.7, "rev-vdW-DF2": 0.8, "optB88-vdW": 0.57, "HSE06-D3(BJ)": 0.64, "ωB97M-V": 0.75, "spread": "0.23 eV (33%)"}, "reaction_energy_with_the_by_product_in_the_gas_eV": {"r²SCAN+rVV10": 0.05, "rev-vdW-DF2": 0.12, "optB88-vdW": -0.07, "HSE06-D3(BJ)": -0.14, "ωB97M-V": -0.13, "spread": "0.26 eV"}, "desorption_barrier_of_the_by_product_eV": {"r²SCAN+rVV10": 0.32, "rev-vdW-DF2": 0.3, "optB88-vdW": 0.38, "HSE06-D3(BJ)": 0.36, "ωB97M-V": 0.33, "spread": "0.08 eV (25%)"}, "vibrations": "calculated and estimated", "log10_prefactor_per_second_at_250_C": 12.3}, "log10_rate_of_the_fastest_reaction_per_site_per_second": {"r²SCAN+rVV10": [-9.9, -8.1, -6.9], "rev-vdW-DF2": [-10.1, -8.5, -7.7], "optB88-vdW": [-8.3, -6.9, -5.9], "HSE06-D3(BJ)": [-8.3, -7.0, -6.2], "ωB97M-V": [-10.5, -8.7, -7.4], "spread": [2.2, 1.8, 1.8]}, "other_reactions": [{"equation": "W(CO)₆ → WC₆O₆*, with new covalent bonds", "r²SCAN+rVV10": {"top_eV": 0.63, "reaction_energy_eV": -1.1}}]}}, "co_reactant_on_the_clean_surface": {"W(110)": {"cell": "1.13 nm², 64 atoms before the gas, 3×3 k-points and 510 eV", "doubts": ["Some of these results are doubtful; see the notes after them."], "whole_molecule": {"held_by": "2 bonds between its H and the face's W", "shortest_distances_Å": {"its H to the face's W": 1.87}, "its_most_stretched_bond": "H–H, by 21%", "bader_charge_of_the_bound_molecule_e": -0.18, "binding_energy_eV": {"r²SCAN+rVV10": -0.57, "rev-vdW-DF2": -0.42, "optB88-vdW": -0.35, "spread": "0.22 eV (39%)"}, "vibrations": "calculated", "desorption": {"log10_prefactor_per_second_at_250_C": 14.7, "log10_rate_constant_per_second": {"r²SCAN+rVV10": [8.5, 9.7, 10.5], "rev-vdW-DF2": [10.3, 11.1, 11.7], "optB88-vdW": [11.1, 11.8, 12.3], "spread": [2.6, 2.1, 1.8]}}}, "fastest_reaction_by_r²SCAN+rVV10_at_250_C": {"equation": "H₂ → H* + H*", "sort": "scission of its H–H bond", "lengths_at_its_top_Å": {"H–H, parting": 1.04}, "bader_charge_of_the_gas's_atoms_at_its_end_e": -0.98, "barrier_eV": {"r²SCAN+rVV10": 0.03, "rev-vdW-DF2": 0.04, "optB88-vdW": 0.05, "spread": "0.02 eV"}, "top_eV": {"r²SCAN+rVV10": -0.55, "rev-vdW-DF2": -0.38, "optB88-vdW": -0.3, "spread": "0.25 eV (45%)"}, "reaction_energy_eV": {"r²SCAN+rVV10": -1.77, "rev-vdW-DF2": -1.44, "optB88-vdW": -1.34, "spread": "0.43 eV (24%)"}, "vibrations": "calculated"}, "log10_rate_of_the_fastest_reaction_per_site_per_second": {"r²SCAN+rVV10": [6.3, 6.2, 6.2], "rev-vdW-DF2": [6.3, 6.2, 6.1], "optB88-vdW": [6.2, 6.2, 6.1], "spread": [0.1, 0.0, 0.1]}, "notes_on_the_results": {"doubts": ["The bound molecule has a bond far longer than in the gas (H–H, by 21%), so it's only loosely called whole."]}}}, "comparison": {"about": "These are calculated steps on ideal slabs, and no forecast of whether or where a film grows, even where the methods agree. A rule that we built on such steps called 22 of 50 published cases of selective deposition rightly (44%), where always saying “no selectivity” gets 25. What follows comes from the same states as the rates above. The precursor's uptake is how often an empty site gains it for at least a second. Where the bound molecule stays that long, every collision is assumed to count, less any that a calculated saddle before that state turns back. Otherwise it's the collisions times the chance of its likeliest reaction that leaves its central atom there. It has a range where a product can fall back or carry that atom off, or where the whole molecule, if it ignored its neighbours, would fill most sites but leaves within a second, as the further step that uses that state up takes a second or no time. Where r²SCAN+rVV10 has a by-product leave within that second, its calculated exit is the further step, and gives no range.", "log10_of_the_precursor's_uptake_on_W(110)_over_that_on_Si₃N₄": {"r²SCAN+rVV10": [14.0, 12.2, 11.0], "rev-vdW-DF2": [14.3, 12.6, 11.8], "optB88-vdW": [12.4, 11.0, 9.9], "spread": [1.9, 1.6, 1.9]}, "at_250_C": "By r²SCAN+rVV10, on W(110) the precursor binds by 5.5 eV and stays, and is assumed to be taken up at every collision, which is an upper limit, as any barrier on its way in is left out. On W(110) its bound state already has a bond far longer than in the gas, and so is partly reacted. On Si₃N₄ the precursor is taken up by reacting (W(CO)₆ → W(CO)₅* + CO), at about 10^-8 s⁻¹. Its calculated uptake is at least tenfold faster on W(110) by all 3 methods."}, "run_times": {"about": "Measured hours of all the calculations that this pair draws on, most of which other records share. A card is a GPU.", "programs": ["dft", "dft", "PET-MAD-S 1.6.0", "simple-dftd3 1.7"], "r²SCAN+rVV10": {"core_hours": 590.13}, "rev-vdW-DF2": {"core_hours": 29.42}, "optB88-vdW": {"core_hours": 22.04}, "HSE06-D3(BJ)": {"core_hours": 14.67, "card_hours": 0.01}, "ωB97M-V": {"core_hours": 39.72, "card_hours": 0.01}, "searches, and other runs": {"core_hours": 89.76, "card_hours": 0.05}}}